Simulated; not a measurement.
{"formula": "ErCd2", "space_group": "P6/mmm", "property": "Bader charges", "method": {"name": "r²SCAN, with Bader's analysis of the density", "program": "our DFT code", "known_error": "In our tests on ten compounds of lanthanides with 4f in the core, our DFT code's charge on the lanthanide was 0.03 to 0.08 e higher than VASP's, and no other element's differed by more."}, "notes": ["A Bader charge is not an oxidation state: in a salt it's usually smaller, and in an alloy it also counts how the atoms share the space.", "Our own script averages the atoms' charges, and gives any maximum of the density on a bond between two like atoms of a non-metal or metalloid to those atoms.", "Electrons between the atoms, as in an electride, count as an atom's unless the density has a maximum there.", "The remaining notes are on the crystal's structure and ground state.", "Er is calculated as trivalent, with its 4f electrons held in the core, so their moment and levels are left out. Its PAW file is pslibrary's, regenerated with an added f projector that was set by agreement with VASP."], "structure": {"cell": {"a": 4.88, "c": 3.426}, "sites": [["Er", "1a", 0, 0, 0], ["Cd", "2d", "1/3", "2/3", 0.5]], "relaxed_in": "r²SCAN", "starting_structure": "a calculated one from the Materials Project"}, "values": {"mean_charges_e": {"Er": 1.43, "Cd": -0.71}, "mean_basin_volumes_Å3": {"Er": 18.6, "Cd": 26.0}}, "ground_state": {"method": "r²SCAN", "program": "our DFT code", "energy_above_hull_meV_per_atom": 0, "magnetic_order_without_4f_moments": "none"}, "run_times": {"this_property": ["Our DFT code, r²SCAN single point with Bader charges (3 atoms, 3,724 k-points): 12 s on 4 vCPUs (AMD EPYC)."]}}